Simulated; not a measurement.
{"formula": "Cs2CuFe3F12", "space_group": "P-1", "property": "orbital make-up of the electronic states", "method": {"name": "r²SCAN+U (U = 2.5 eV on Fe), with Löwdin's projections of the states", "program": "our DFT code", "known_error": "In our tests on eleven compounds of Cr to Ni, VASP's U, which acts on other orbitals than our DFT code's, gave the d states 1 to 9 points more of the valence edge, in one made the lowest empty state another band's, and moved the d states' centre up by up to 0.4 eV and the anion's p down by up to 0.6 in the five where those were compared, while another choice of orbitals often changes a share by 10 to 60% of itself."}, "notes": ["Our DFT code projects the states on free atoms' orbitals, made orthogonal by Löwdin's method, and our own script averages over energy, so counts and shares are approximate.", "A shell's centre is the mean energy of the middle 80% of its filled states, over all its element's atoms, and its marks are the means around their 10% and 90% points. Its count includes its share of the bonds, so a formally empty shell has one too.", "What a shell has below the lowest energy that is counted, as in the 2s bands of N, O and F, is left out, so its count can be short.", "Energies are from the valence-band top, and states are counted down to −12 eV, or −17 for Cs 5p. A shell may have gaps between its marks, so its centre is a mean and needn't be a level. Weight in a distant band can pull a mark far out, and the centre too.", "The U lowers the filled states of the shell that it acts on and raises the empty ones, so these figures depend on its size.", "The shares of the highest filled and the lowest empty state are means over any states that are degenerate with them. Those within 0.3 eV can differ, since a flatter band nearby can outweigh that state.", "The rest of the states lies in shells that aren't named, such as most elements' outer s, or in no orbital, as between the atoms. Most metals' empty p shells aren't projected on, so their neighbours' counts and shares take in part of that weight.", "The empty d shell of Cs isn't projected on, so the other atoms' shares take in part of that weight.", "These states are calculated without spin–orbit coupling, which would split Cs 5p.", "The remaining notes are on the crystal's structure and ground state.", "r²SCAN+U can choose the wrong magnetic order, or give one to a crystal that really has none.", "With a U, an order of the d orbitals can distort a crystal far more than it really does."], "caution": "The crystal's structure or ground state is in some doubt; see the notes after the results.", "structure": {"cell": {"a": 7.207, "b": 7.318, "c": 7.45, "alpha": 91.33, "beta": 118.03, "gamma": 119.27}, "sites": [["Cs", "2i", 0.2565, 0.3739, 0.6318], ["Cu", "1a", 0, 0, 0], ["Fe", "1c", 0, 0.5, 0], ["Fe", "1d", 0.5, 0, 0], ["Fe", "1f", 0.5, 0, 0.5], ["F", "2i", 0.1261, 0.3155, 0.0738], ["F", "2i", 0.242, 0.6899, 0.3022], ["F", "2i", 0.2441, 0.0706, 0.9327], ["F", "2i", 0.25, 0.6625, 0.9337], ["F", "2i", 0.2764, 0.0869, 0.3456], ["F", "2i", 0.3546, 0.9201, 0.6708]], "relaxed_in": "r²SCAN+U (U = 2.5 eV on Fe)", "starting_structure": "a calculated one from the Alexandria database"}, "values": {"filled_shells": {"Cs 5p": {"electrons_per_atom": 6.0, "centre_eV": -8.14, "lower_mark_eV": -8.4, "upper_mark_eV": -7.5}, "Cu 3d": {"electrons_per_atom": 9.1, "centre_eV": -3.01, "lower_mark_eV": -6.1, "upper_mark_eV": -1.5}, "Fe 3d": {"electrons_per_atom": 5.7, "centre_eV": -6.37, "lower_mark_eV": -9.2, "upper_mark_eV": -1.7}, "F 2p": {"electrons_per_atom": 5.7, "centre_eV": -5.32, "lower_mark_eV": -7.5, "upper_mark_eV": -3.8}}, "shares_within_0.3_eV_of_the_valence_band_top_percent": {"Fe 3d": 94, "F 2p": 5, "the rest": 1}, "shares_within_0.3_eV_of_the_conduction_band_bottom_percent": {"Cu 3d": 74, "F 2p": 20, "Fe 3d": 3, "the rest": 3}, "shares_of_the_highest_filled_state_percent": {"Fe 3d": 93, "F 2p": 6, "the rest": 1}, "shares_of_the_lowest_empty_state_percent": {"Cu 3d": 76, "F 2p": 19, "Fe 3d": 2, "the rest": 3}, "other_spins_edge_below_the_valence_band_top_eV": 1.01, "other_spins_edge_above_the_conduction_band_bottom_eV": 0.36, "top_and_bottom_have_opposite_spins": true}, "ground_state": {"method": "r²SCAN+U", "program": "our DFT code", "energy_above_hull_meV_per_atom": 0, "magnetic_order": "ferrimagnetic", "kind_of_order_is_decided_in_this_method": false}, "notes_on_the_results": {"notes": ["The highest energy at which Cs 5p holds most of the states is −7.95 eV, with no empty range between that and the next filled states.", "The remaining notes are on the crystal's structure and ground state.", "The crystal's relaxation began in space group R-3m with 18 atoms in the primitive cell, and didn't keep that symmetry.", "The magnetic order is undecided, since the runs disagree on how the lowest states rank.", "The electrons with a U may settle in several states, and this is the lowest that a search found in this cell.", "The crystal has moments on Cu, which has no U, and in our tests on such compounds the gap in r²SCAN+U was typically a third of HSE06's."]}, "run_times": {"this_property": ["Our DFT code, r²SCAN+U single point with density of states (18 atoms, 150 k-points, 891-point k-mesh for the density of states, spin-polarised): 15 min on 16 vCPUs (Intel Xeon)."]}}